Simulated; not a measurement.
{"formula": "Sc3Ni8Rh", "space_group": "R3m", "property": "barrier to an atom's migration", "of": {"atom": "Ni", "mechanism": "vacancy", "path": "the easiest"}, "method": {"name": "r²SCAN in a supercell, on paths from nudged elastic bands in the learned potential PET-OMat", "program": "The DFT code, with UPET 0.3.1 and ASE 3.30 for the paths", "known_error": "For vacancies in eight pure metals in our tests, plain r²SCAN missed measured barriers by 0.12 eV on average."}, "notes": ["The barrier is the least energy, above the lowest form of one isolated vacancy, at which the hops that were found join into an endless path. The energy to make the vacancy, its binding to other defects, and zero-point motion are left out.", "The supercell has 48 atoms and repeats every 9.6 Å, with the crystal's lattice held. The vacancy is neutral, since the crystal is a metal.", "The potential's own figures and the size corrections come from structures that the learned potential PET-OMat relaxed and DFT didn't. The potential was trained on PBE.", "Each energy has its own size correction, for the strain between the defect and its periodic copies, which the potential finds in a cell of 288 atoms.", "The limiting hop is that of DFT's path, and needn't be the one that sets the potential's own barrier.", "For such a defect a potential can be much farther from DFT than for a simple ion in a salt. PET-OMat takes no spins as input, and learned mostly from parallel ones.", "An element's sites are numbered in the order in which the structure lists them.", "The search follows a limited number of forms and hops, and can miss a lower path.", "Fixed settings of the search for hops, unless a run says otherwise: BFGS relaxes the defect's forms to 0.015 eV/Å or for 150 steps, whichever comes first. Each hop is first relaxed halfway along, in up to 5 of the roomiest ways past the atoms in between. Only hops that may bear on a barrier, and a few more, get a band, by one of those ways. Another way gets one only if its middle lies below that band's top, so a lower way can be missed. A band starts with 5 to 9 images between its ends, and has springs of 1 eV/Å² and the improved tangent. FIRE moves it to 0.3 eV/Å or for 25 steps, and then, with its top image climbing and looser limits for the others, to 0.04 eV/Å or for 80 steps. A band that passes a resting place is split there. A top image that hasn't settled is then moved on its own, by BFGS. A hop is given up if its ends relax to other places, if over 0.12 eV/Å is left on its top image, or if an atom jumps over 2.2 Å between images. In a larger cell BFGS relaxes each form and saddle to 0.01 eV/Å or for 110 steps, with a saddle kept from moving along its unstable mode, or along its band if none is found. It counts as lost there if its fastest atom's distance to one of its 4 nearest neighbours changes by over 0.3 Å. Any band still running 120 minutes into the search is stopped, and so is any relaxation at 180 minutes.", "Fixed settings of the denser bands in PET-OMat: up to 12 hops that still have no saddle, and may decide the easiest path or the barrier that was asked for, get such bands from two starts, and keep the lower. Those have 7 to 35 images between their ends, whatever number the run has set, and springs of 5 eV/Å². FIRE moves them whole for up to 250 steps, and only then do their top images climb, by BFGS. They are given up 220 minutes into the search, and in this potential the search's other two limits on time are 180 minutes longer than usual.", "Fixed settings of DFT's correction of a hop: it takes up to 10 quasi-Newton steps, which start from the potential's force constants and move no atom over 0.2 Å. They end once the next is predicted to change the energy by under 0.02 eV, or 0.06 after the last that is allowed, and that change is added. A saddle whose first forces reach 0.15 eV/Å (rms) is also tested by a step off it, if any step is left."], "caution": "Some of these results are doubtful; see the notes after them.", "structure": {"cell": {"a": 4.786, "c": 23.528}, "sites": [["Sc", "3a", 0, 0, 0], ["Sc", "3a", 0, 0, 0.1312], ["Sc", "3a", 0, 0, 0.5183], ["Ni", "3a", 0, 0, 0.3198], ["Ni", "3a", 0, 0, 0.8198], ["Ni", "9b", 0.1667, 0.8333, 0.403], ["Ni", "9b", 0.1687, 0.8313, 0.9031], ["Rh", "3a", 0, 0, 0.637]], "relaxed_in": "r²SCAN", "starting_structure": "a calculated one from the Alexandria database"}, "values": {"barrier_eV": 1.09, "path_crosses_the_crystal": "in the ab plane", "hops_calculated_in_DFT": [{"between": "Ni1 and Ni4", "length_Å": 2.39, "direction": "along ⟨2 −2 1⟩", "saddle_above_the_lowest_form_eV": 0.86}, {"between": "Ni1 and Ni3", "length_Å": 2.4, "direction": "along ⟨2 −2 1⟩", "saddle_above_the_lowest_form_eV": 0.94}, {"between": "Ni3 and Ni3", "length_Å": 2.39, "direction": "along a", "saddle_above_the_lowest_form_eV": 1.09}, {"between": "Ni4 and Ni4", "length_Å": 2.42, "direction": "along a", "saddle_above_the_lowest_form_eV": 1.13}], "neighbours_of_the_moving_atom": {"at_the_limiting_saddle": "2 Ni at 2.32 to 2.37 Å, 1 Rh at 2.51 Å and 2 Sc at 2.58 Å", "nearest_other_atom_there": "Ni at 2.81 Å", "nearest_Ni_there_had_they_not_moved": "2.23 to 2.32 Å", "nearest_Ni_when_it_is_on_its_lattice_site": "6 at 2.39 Å"}, "size_correction_in_the_barrier_eV": -0.05, "by_the_learned_potential_alone": {"barrier_eV": 0.98, "energies_along_the_limiting_hop_without_size_correction_eV": [0.33, 0.53, 0.91, 1.12, 0.93, 0.52, 0.34], "limiting_hop_bows_by_Å": 0.3}}, "ground_state": {"method": "r²SCAN", "program": "dft", "energy_above_hull_meV_per_atom": 34, "magnetic_order": "ferromagnetic"}, "notes_on_the_results": {"notes": ["As the potential relaxes it, without DFT, the vacancy is lowest at Ni1. It is 0.15 eV higher at Ni4, 0.32 eV higher at Ni3 and 0.45 eV higher at Ni2.", "For the vacancy, DFT's energy is that of a structure which the potential relaxed and DFT didn't, since DFT's forces on it were already small. Only hops between Ni's own sites were tried, though in an alloy a path through another element's may be lower.", "The supercell's net moment is 10.0 μB with the vacancy at rest, and 9.9 at the saddle, where the moving Ni has 0.5. Each was started from one pattern of spins, and other states of the spins or orbitals, which weren't searched, could shift the barrier.", "On the potential's vacancy and saddle, r²SCAN found forces of 0.07 eV/Å (rms). Relaxing the saddle in r²SCAN moved atoms by up to 0.05 Å. That took 1 step for the saddle.", "Of 8 candidate hops, the potential has a finished band for each. With no correction for the cell's size, it has the limiting hop's top at 1.12 eV. The lowest hops that this calculation left to the potential are one from Ni4 to Ni4, of 2.36 Å along a, with its top at 0.85 eV; one from Ni3 to Ni3, of 2.39 Å along a, at 1.16 eV; one from Ni4 to Ni2, of 2.41 Å along ⟨2 −2 1⟩, at 1.26 eV.", "Joining hops into one network in all three directions takes 1.43 eV, by a calculation that rests partly on structures which only the potential relaxed.", "In the supercell the potential has 1.00 eV for the saddle that limits its own easiest path, and on the same structures, with no atom moved, a second potential, MACE-MPA-0, has 0.82 eV.", "The remaining notes are on the crystal's structure and ground state.", "DFT often gives a metal weak moments that the real one lacks, so this one's may not be real.", "The ground state leaves out spin–orbit coupling, which is strong on Rh, and can change or remove the moments, and with them the order and any gap."]}, "run_times": {"this_property": ["The learned potential PET-OMat, relaxations and nudged elastic bands for a vacancy's hops, then single points of the smaller cell in MACE-MPA-0 (47 atoms, at least 8 paths, minima and saddles relaxed again with 287 atoms): 2.1 min on 16 vCPUs (AMD EPYC).", "The learned potential PET-OMat, finite-difference Hessian to precondition DFT's steps, 5 runs (47 atoms): 37 to 40 s each on 4 vCPUs (AMD EPYC), summing to 3.2 min.", "r²SCAN single point, 9 runs (47 atoms, 108 k-points, spin-polarised): 1.7 to 4.3 min each on 16 vCPUs (AMD EPYC), summing to 30 min.", "Together these used 8.7 vCPU-hours."]}}